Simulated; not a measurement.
{"formula": "YNiRhSn", "space_group": "F-43m", "property": "plasma frequency and Fermi velocity", "method": {"name": "r²SCAN", "program": "The DFT code and BoltzTraP2 26.3.1", "known_error": "In our tests on 28 metals, its plasma frequencies missed the measured ones by 13% in the median and were mostly too high, most of all in the magnets Fe and FeSn, at 1.7 and 2.6 times the measured."}, "notes": ["BoltzTraP2 interpolated the bands from 144 irreducible k-points. The sums over the Fermi surface are at 300 K, without spin–orbit coupling, averaged over magnetic domains. The plasma frequency is Drude's, unscreened. All electrons are taken to have one mean free path λ, which isn't calculated. Correlations that make electrons heavier are left out.", "These are the figures of the magnetic order that is given, and can change much with that order."], "caution": "The crystal's structure or ground state is in some doubt; see the notes after the results.", "structure": {"cell": {"a": 6.542}, "sites": [["Y", "4a", 0, 0, 0], ["Ni", "4c", 0.25, 0.25, 0.25], ["Rh", "4d", 0.75, 0.75, 0.75], ["Sn", "4b", 0.5, 0.5, 0.5]], "relaxed_in": "r²SCAN", "starting_structure": "a calculated one from the Open Quantum Materials Database"}, "values": {"plasma_frequency_eV": 3.15, "rms_fermi_velocity_1e5_m_per_s": 3.68, "resistivity_times_mean_free_path_1e-16_ohm_m2": 20.0}, "ground_state": {"method": "r²SCAN", "program": "dft", "energy_above_hull_meV_per_atom": 131, "magnetic_order": "antiferromagnetic"}, "notes_on_the_results": {"notes": ["On their own k-mesh, these sums have 0.49 states per eV and atom at the Fermi level.", "The remaining notes are on the crystal's structure and ground state.", "Only some starts reach its moments, and DFT often gives such a metal moments that the real one lacks, so this one's may not be real."]}, "run_times": {"this_property": ["r²SCAN single point with band energies, 3 runs (8 atoms, 1,728 k-points, spin-polarised): from 22 s (bands at 144 k-points) to 57 s (bands at 58 k-points) on 16 vCPUs, summing to 1.8 min.", "BoltzTraP2, band interpolation and Boltzmann transport, 2 runs (8 atoms, 10 bands): 5 s (58 irreducible k-points) and 6 s (144 irreducible k-points) on 4 vCPUs (Intel Xeon).", "Together these used 30 vCPU-minutes."]}}